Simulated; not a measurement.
{"material": "amorphous Hf₆₈Ta₃₂ oxide", "family": "amorphous high-κ oxides", "design": {"base": "Hf", "second": "Ta", "second_percent": 32, "third": null, "third_percent": 0, "fourth": null, "fourth_percent": 0, "nitrogen": 0}, "nominal_atomic_percent": {"Hf": 21.52, "O": 68.35, "Ta": 10.13}, "method": "The learned potential PET-MAD-S 1.6 cooled 6 melts of about 99 atoms (starting temperature 4400 to 4500 K) at 97 to 99 K/ps, with its pressure corrected to DFT's, to 45% of their starting temperature, and then to 300 K in a few ps. r²SCAN+rVV10 then relaxed each glass's atoms and volume at 0 K. Springs kept the hot anions from pairing. So fast a quench leaves more disorder than a real glass has, and the composition may really crystallise or unmix. VASP then calculated the cells in r²SCAN+rVV10 at one k-point, without spin. A cell counts as relaxed if no force is over 0.15 eV/Å. A learned potential proposes how the ions follow a strain or a field, and directions in which it slides are pinned. That can leave one cell's modulus a fifth too high. The moduli are Voigt's averages, an upper bound. Neighbours are counted within 1.32 times the cation's usual distance to its three nearest anions, and their means are over the cations. The mean bond length averages each kind of bond's median. The formation energy is from the elements' crystals and molecules, whose runs had their own cutoff and k-meshes, with no correction. The electrons' responses are plain r²SCAN's. The spectrum is of independent electrons on a finer mesh, with the empty bands raised by HSE06's shift. Tauc's line is fitted where α is 30,000 to 200,000 per cm, and no gap is given where it ends well below the cells' lowest transitions. The index is at 633 nm, from ε∞ in a finite field, with that spectrum's dispersion.", "check_against_measurements": {"summary": "Against measurements on dense films and bulk glasses of oxides and oxynitrides, this method's mean error, and its root-mean-square error in a change, were: density 1% low and 5% (45 cases); Young's modulus 18% low and 21% (29 cases); index 1% high and 3% (34 cases); dielectric constant κ 3% low and 37% (76 cases); Tauc gap 13% low and 23% (31 cases, and 1 with no value). Over amorphous materials of all sorts, they were 1% high and 2% for 50 bond lengths, and 1% high and 13% for 53 coordination numbers. No formation energy or thermal conductivity was compared.", "properties": {"density": {"bar": "met", "least_change_taken_as_resolved": "12%"}, "Young's modulus": {"bar": "missed, with an error in a change of 21% (23% among films), against a bar of 11% and 64% for predicting no change", "least_change_taken_as_resolved": "26%"}, "refractive index": {"bar": "missed, with an error in a change of 4.1% among films, against a bar of 3.5% and 19% for predicting no change", "least_change_taken_as_resolved": "7%"}, "dielectric constant κ": {"bar": "missed, with an error in a change of 37% (45% among films), against a bar of 15% and 90% for predicting no change", "least_change_taken_as_resolved": "57%"}, "Tauc gap": {"bar": "missed, with an error in a change of 23%, against a bar of 9% and 39% for predicting no change", "least_change_taken_as_resolved": "26%"}, "mean bond length": {"bar": "missed, with an error in a change of 2.7% among films, against a bar of 2% and 22% for predicting no change", "least_change_taken_as_resolved": "4%"}, "mean coordination number": {"bar": "missed, with an error in a change of 13% (15% among films), against a bar of 10% and 69% for predicting no change", "least_change_taken_as_resolved": "17%"}}}, "density_g_per_cm3": {"mean": 9.089, "standard_error": 0.125, "cells": 6}, "youngs_modulus_gpa": {"mean": 135.951, "standard_error": 7.222, "cells": 6}, "refractive_index": {"mean": 2.117, "standard_error": 0.015, "cells": 4}, "static_dielectric_constant": {"mean": 18.857, "standard_error": 0.33, "cells": 4}, "tauc_gap_ev": {"mean": 4.878, "standard_error": 0.049, "cells": 4}, "mean_coordination": {"mean": 6.372, "standard_error": 0.117, "cells": 6}, "mean_bond_length_angstrom": {"mean": 2.078, "standard_error": 0.007, "cells": 6}, "formation_energy_ev_per_atom": {"mean": -3.488, "standard_error": 0.004, "cells": 6}, "reuss_lower_bound_on_youngs_modulus_gpa": 122.681, "neighbours": {"Hf": {"O": {"number": 6.531, "median_distance_angstrom": 2.117}}, "O": {"Hf": {"number": 2.059, "median_distance_angstrom": 2.117}, "Ta": {"number": 0.892, "median_distance_angstrom": 1.988}}, "Ta": {"O": {"number": 6.033, "median_distance_angstrom": 1.988}}}, "spectrum": {"note": "Near and below the gap it includes the defect states that so fast a quench leaves.", "photon_energy_ev": [3.9, 4.4, 4.9, 5.4, 5.9, 6.4, 6.9, 7.4, 7.9], "epsilon_2": [0.0, 0.0, 0.043, 0.426, 1.493, 2.775, 4.114, 4.867, 5.196]}, "notes_on_the_results": {"remarks": ["HSE06's highest filled and lowest empty levels at Γ, which may be a defect's, lie 4.74, 4.79, 4.87, 4.96 eV apart in the cells. It puts the six levels on each side of the gap 1.09 eV further apart, on average, than r²SCAN does.", "Tauc's line is fitted to the cells' mean r²SCAN spectrum of independent electrons, raised by that much, where α is 30,000 to 200,000 cm⁻¹. α first reaches 10,000 cm⁻¹ at 5.05 eV and 100,000 cm⁻¹ at 5.70 eV.", "The cells' own indices are 2.146, 2.117, 2.127, 2.077, and those cells' mean density is 9.004 g/cm³."]}, "run_times": ["melt and quench on the learned potential PET-MAD-S 1.6 (with VASP's single points, to correct its pressure), 6 runs (98 to 101 atoms): 4,919 to 7,669 s each on 4 vCPUs (AMD EPYC).", "r²SCAN+rVV10 relaxation in VASP, 6 runs (98 to 101 atoms): 332 to 3,121 s each on 16 vCPUs (AMD EPYC).", "r²SCAN response to a field in VASP, 4 runs (98 to 101 atoms): 885 to 1,856 s each on 16 vCPUs (AMD EPYC, Intel Xeon).", "r²SCAN+rVV10 force constants in VASP, 4 runs (98 to 101 atoms): 463 to 893 s each on 16 vCPUs (AMD EPYC, Intel Xeon).", "r²SCAN+rVV10 elastic constants in VASP, 6 runs (98 to 101 atoms): 761 to 1,374 s each on 16 vCPUs (AMD EPYC, Intel Xeon).", "HSE06 levels in VASP, 4 runs (98 to 101 atoms): 198 to 486 s each on 16 vCPUs (AMD EPYC).", "r²SCAN optical spectrum in VASP, 4 runs (98 to 101 atoms): 645 to 1,110 s each on 16 vCPUs (AMD EPYC, Intel Xeon)."]}